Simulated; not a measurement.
{"formula": "C8H5NO2", "space_group": "P-1", "property": "band gap", "method": {"name": "HSE06, without phonons or spin–orbit coupling, but for the values that name the coupling", "program": "dft", "known_error": ""}, "notes": ["HSE06's band edges were sought on its k-mesh, at points where the ground state's bands lie at or near their edges, and where its own levels pointed to a narrower gap. So a place that symmetry doesn't fix is usually taken from those bands, and is only rough.", "Coordinates of k are in the reciprocal axes of the conventional cell."], "values": {"band_gap_eV": 3.09, "gap_type": "indirect, but nearly direct", "valence_top_at": "near k = (0.29, −0.38, 0.05)", "conduction_bottom_at": "zone-boundary point k = (0.5, 0, 0)", "least_direct_gap_eV": 3.12, "least_direct_gap_at": "zone-boundary point k = (0.5, −0.5, 0)", "band_gap_with_spin_orbit_eV": 3.09}, "structure": {"cell": {"a": 3.657, "b": 7.132, "c": 12.333, "alpha": 95.21, "beta": 92.82, "gamma": 100.25}, "sites": [["C", "2i", 0.0114, 0.4616, 0.2121], ["C", "2i", 0.0613, 0.8937, 0.2899], ["C", "2i", 0.0767, 0.2635, 0.6553], ["C", "2i", 0.102, 0.4565, 0.6895], ["C", "2i", 0.1804, 0.5473, 0.1281], ["C", "2i", 0.2135, 0.9009, 0.1895], ["C", "2i", 0.2663, 0.5921, 0.6196], ["C", "2i", 0.2826, 0.7442, 0.1115], ["H", "2i", 0.0371, 0.6935, 0.7979], ["H", "2i", 0.0525, 0.0331, 0.3321], ["H", "2i", 0.182, 0.2306, 0.5765], ["H", "2i", 0.2539, 0.451, 0.0628], ["H", "2i", 0.4169, 0.061, 0.0842], ["O", "2i", 0.3213, 0.0729, 0.1577], ["O", "2i", 0.4405, 0.7934, 0.028], ["N", "2i", 0.4011, 0.7083, 0.5667]], "relaxed_in": "r²SCAN+rVV10", "starting_structure": "a measured one from the Crystallography Open Database"}, "ground_state": {"method": "r²SCAN+rVV10", "program": "dft", "energy_above_hull_meV_per_atom": 336, "band_gap_eV": 2.44, "magnetic_order": "none"}, "notes_on_the_results": {"notes": ["Spin–orbit coupling doesn't change the gap in r²SCAN on this structure, and so is taken not to change HSE06's.", "The remaining notes are on the crystal's structure and ground state.", "Its volume ends 7% smaller than in the measured structure from which it began. The calculation leaves out thermal and zero-point expansion.", "Another structure of this formula, one from the Materials Project in space group P2_1/c, made of separate C₈H₅O₂N molecules whose atoms are bonded differently, lies 133 meV per atom below the crystal."]}, "run_times": {"this_property": ["HSE06 single point with band energies (32 atoms, 36 k-points, bands at 9 k-points): 22 s on 16 vCPUs (AMD EPYC).", "r²SCAN single point, 2 runs (32 atoms): 4 s (36 k-points) and 13 s (144 k-points) on 16 vCPUs (AMD EPYC).", "r²SCAN single point with band energies, 3 runs (32 atoms, 36 k-points): from 6 s (bands at 128 k-points) to 9 s (bands at 60 k-points) on 16 vCPUs (AMD EPYC), summing to 22 s.", "r²SCAN+SOC single point with band energies (32 atoms, 36 k-points, with a search for the band edges over many further k-points): 16 s on 16 vCPUs (AMD EPYC).", "Together these used 21 vCPU-minutes.", "Of these, the runs added for a study of the band edges with spin–orbit coupling (methods run: r²SCAN, r²SCAN+SOC) used 15 vCPU-minutes.", "A calculation may also rest on runs that weren't added for it."]}}